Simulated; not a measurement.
{"formula": "La4Sb2AsTe", "space_group": "P2/m", "property": "Bader charges", "method": {"name": "r²SCAN+rVV10, with Bader's analysis of the density", "program": "our DFT code", "known_error": "In our tests on over 100 crystals, our DFT code's and VASP's mean charges of an element differed by 0.01 e in the median, and by about 0.3 e at most, in perchlorates, where our DFT code's match a calculation with all the electrons."}, "notes": ["A Bader charge is not an oxidation state: in a salt it's usually smaller, and in an alloy it also counts how the atoms share the space.", "Our own script averages the atoms' charges, and gives any maximum of the density on a bond between two like atoms of a non-metal or metalloid to those atoms.", "Electrons between the atoms, as in an electride, count as an atom's unless the density has a maximum there.", "The values leave out spin–orbit coupling."], "values": {"mean_charges_e": {"La": 1.6, "Sb": -1.64, "As": -1.75, "Te": -1.36}, "mean_basin_volumes_Å3": {"La": 24.1, "Sb": 43.9, "As": 38.3, "Te": 42.2}}, "structure": {"cell": {"a": 7.848, "b": 4.538, "c": 7.886, "beta": 109.4}, "sites": [["La", "2m", 0.2581, 0, 0.7626], ["La", "2n", 0.2508, 0.5, 0.2394], ["Sb", "1a", 0, 0, 0], ["Sb", "1f", 0, 0.5, 0.5], ["As", "1e", 0.5, 0.5, 0], ["Te", "1g", 0.5, 0, 0.5]], "relaxed_in": "r²SCAN+rVV10", "starting_structure": "a calculated one from the Alexandria database"}, "ground_state": {"method": "r²SCAN+rVV10", "program": "our DFT code", "energy_above_hull_meV_per_atom": 24, "magnetic_order": "none"}, "run_times": {"this_property": ["Our DFT code, r²SCAN+rVV10 single point with Bader charges (8 atoms, 336 k-points): 23 s on 16 vCPUs (AMD EPYC)."]}}